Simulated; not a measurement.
{"title": "Al in place of Si, by its depth in Cl-covered Si(001)-2×1", "sort": "surface segregation", "process": "epitaxy on Si from the vapour, or its doping, pretreatment or contamination", "equation": "Al (deep) + Si (shallow) → Al (shallow) + Si (deep)", "surface": "Cl-covered Si(001)-2×1: rows of dimers, eight to a cell. Each dangling bond bears Cl.", "series": [{"series": "surface segregation, as the dopant changes (crystal: Si; face: (001)-2×1; cover: Cl)", "what_changes": "the dopant", "here": "Al"}, {"series": "surface segregation, as the cover changes (dopant: Al; crystal: Si; face: (001)-2×1)", "what_changes": "the cover", "here": "Cl"}, {"series": "surface segregation, as the crystal changes (dopant: Al; face: (001)-2×1; cover: Cl)", "what_changes": "the crystal", "here": "Si"}, {"series": "surface segregation, as the face changes (dopant: Al; crystal: Si; cover: Cl)", "what_changes": "the face", "here": "(001)-2×1"}], "method": {"slab": "The slab has 14 atomic layers, and was built at the bulk's r²SCAN+rVV10 lattice constants. Its lowest two layers are held, as is the underside's ending of H. The top's reconstruction and cover were chosen, and weren't tested against others. The dopant was relaxed from the lattice's sites. No other form, such as an interstitial, was searched for. For this record DFT relaxed all but the 64 held atoms of the slab's 272 (AlSi₂₂₃H₃₂Cl₁₆), in a periodic cell of 15.37 by 15.37 Å at 90° (2.36 nm²) that is 32.5 Å high.", "dft": "Plane-wave PAW DFT in our DFT code, with a cutoff of 510 eV (around which the plane waves fade out), the single k-point (0.25, 0.25), Gaussian smearing of 0.02 eV and a dipole correction. Each gas is one molecule in a box, at the same cutoff. Structures were converged on r²SCAN+rVV10's own forces, to 0.03 eV/Å unless a doubt says otherwise, by our optimiser, in which a learned potential only chooses the next point. Each energy is then a single point with a search for lower electronic states, magnetic ones included. The values in HSE06-D3(BJ), rev-vdW-DF2, RPBE and ωB97M-V are such single points on r²SCAN+rVV10's structures, and not those methods' own minima or saddles. RPBE has no dispersion term, so can put a state that dispersion binds, as it does a large adsorbed molecule, far too high.", "search": "Each slab was relaxed by DFT from the built lattice, with no search for rebuilt forms, so a lower form may exist."}, "known_errors": ["This sort of step missed our check against measurements. Against 6 measured segregation enthalpies on Si(001) and Ge(001), r²SCAN+rVV10 was off by 0.29 eV on average (53% of their mean size), and too low in 4. On the same structures the error was 0.30 eV (53%) in HSE06-D3(BJ), 0.26 eV (47%) in rev-vdW-DF2, 0.28 eV (51%) in RPBE. Of 9 differences over 0.3 eV between those cases, r²SCAN+rVV10 had the right sign in 8, and was off by 0.39 eV (72%) on average. The references are all one laboratory's, from growth that may not have reached equilibrium, and no compound was checked.", "On our structures, mostly of non-metals, VASP's single points repeated 133 of r²SCAN+rVV10's barriers to 0.008 eV on average (1% of their mean size), and 159 reaction energies to 0.012 eV (1%). A finer k-mesh moved such values by under 0.01 eV on average (under 1%), and by 0.17 eV at most.", "Segregation energies can depend more on the k-mesh than that average, where the dopant gives a carrier. A dopant can also give its carrier to the surface's own states, and its energy then needn't have levelled off by the deep reference's layer.", "Energies are electronic ones, extrapolated to no smearing, with no zero-point, thermal or entropy terms and no spin–orbit coupling. They hold for this slab and coverage, and the slab's size wasn't varied for this case."], "values": [{"quantity": "segregation energy to the top atomic layer", "definition": "The neutral slab's energy with the Al atom there, less that with it in the ninth atomic layer, so it's negative where the shallower site is favoured. There is one Al atom to 236 Å² of the face, so neither state is the dilute bulk's. In a covered site the Al atom starts bonded to that site's Cl.", "eV": {"r²SCAN+rVV10": -0.76, "HSE06-D3(BJ)": -0.74, "rev-vdW-DF2": -0.72, "RPBE": -0.75}, "agreement": "The slab's 3 methods with dispersion agree on the sign, and span 0.04 eV, or 5% of r²SCAN+rVV10's value. RPBE, without dispersion, has the same sign as r²SCAN+rVV10."}, {"quantity": "segregation energy to the second atomic layer", "definition": "As for the value before, at this site.", "eV": {"r²SCAN+rVV10": 0.01, "HSE06-D3(BJ)": 0.0, "rev-vdW-DF2": 0.0, "RPBE": -0.03}, "agreement": "The slab's 3 methods with dispersion span 0.01 eV."}, {"quantity": "segregation energy to the third atomic layer (between the dimer rows)", "definition": "As for the value before, at this site.", "eV": {"r²SCAN+rVV10": -0.22, "HSE06-D3(BJ)": -0.19, "rev-vdW-DF2": -0.21, "RPBE": -0.25}, "agreement": "The slab's 3 methods with dispersion agree on the sign, and span 0.03 eV, or 14% of r²SCAN+rVV10's value. RPBE, without dispersion, has the same sign as r²SCAN+rVV10."}, {"quantity": "segregation energy to the third atomic layer (under a dimer row)", "definition": "As for the value before, at this site.", "eV": {"r²SCAN+rVV10": 0.11, "HSE06-D3(BJ)": 0.14, "rev-vdW-DF2": 0.11, "RPBE": 0.07}, "agreement": "The slab's 3 methods with dispersion agree on the sign, and span 0.03 eV, or 27% of r²SCAN+rVV10's value. RPBE, without dispersion, has the same sign as r²SCAN+rVV10."}, {"quantity": "segregation energy to the fourth atomic layer (between the dimer rows)", "definition": "As for the value before, at this site.", "eV": {"r²SCAN+rVV10": -0.14, "HSE06-D3(BJ)": -0.12, "rev-vdW-DF2": -0.14, "RPBE": -0.16}, "agreement": "The slab's 3 methods with dispersion agree on the sign, and span 0.02 eV, or 14% of r²SCAN+rVV10's value. RPBE, without dispersion, has the same sign as r²SCAN+rVV10."}, {"quantity": "segregation energy to the fourth atomic layer (under a dimer row)", "definition": "As for the value before, at this site.", "eV": {"r²SCAN+rVV10": 0.1, "HSE06-D3(BJ)": 0.1, "rev-vdW-DF2": 0.09, "RPBE": 0.08}, "agreement": "The slab's 3 methods with dispersion agree on the sign, and span 0.01 eV. RPBE, without dispersion, has the same sign as r²SCAN+rVV10."}, {"quantity": "segregation energy to the sixth atomic layer", "definition": "As for the value before, at this site.", "eV": {"r²SCAN+rVV10": -0.02, "HSE06-D3(BJ)": -0.02, "rev-vdW-DF2": -0.02, "RPBE": -0.03}, "agreement": "The slab's 3 methods with dispersion agree on the sign, and span 0.00 eV."}, {"quantity": "segregation energy to the top atomic layer, with that site's Cl gone to the gas as ½ Cl₂", "definition": "The energy of the slab with a bare Al atom in its top layer and of half a Cl₂ molecule, less that of the wholly covered slab with the Al atom in the ninth atomic layer.", "eV": {"r²SCAN+rVV10": 1.5, "HSE06-D3(BJ)": 1.29, "rev-vdW-DF2": 1.42, "RPBE": 1.12}, "agreement": "The slab's 3 methods with dispersion agree on the sign, and span 0.21 eV, or 14% of r²SCAN+rVV10's value. RPBE, without dispersion, has the same sign as r²SCAN+rVV10."}], "notes": ["HSE06-D3(BJ)'s values are less sure, since the program warned of the state “Al in the top atomic layer”, the state “Al in the second atomic layer”, the state “Al in the third atomic layer (between the dimer rows)”, the state “Al in the third atomic layer (under a dimer row)”, the state “Al in the fourth atomic layer (between the dimer rows)”, the state “Al in the fourth atomic layer (under a dimer row)”, the state “Al in the sixth atomic layer” and the state “Al in the ninth atomic layer” (gap may close)."], "states": {"about": "All of these are r²SCAN+rVV10's, unless a key names another method. An atom's number is its place in the cell, and a bonded neighbour is any atom within about 1.3 times the sum of the covalent radii, which at a saddle can be a mere contact. Bader's charges are left out where their basins were doubtful, and on a slab with covalent bonds between like atoms, where their signs can mislead. Löwdin's are on another scale, and are too positive by the electrons that their orbitals miss, as their mean shows. Atoms' moments are Hirshfeld's. A slab's gap and edges are those of the whole thin slab at its k-points, surface states and underside included, so they aren't the material's own. Those points omit Γ, so they can overstate even the slab's gap, and serve only to compare states. Where a molecule has no bound empty level, its LUMO is a state of its box. The dipole is the whole cell's, and is positive where its positive end is on top.", "each": [{"state": "Al in the top atomic layer", "formula": "AlSi₂₂₃H₃₂Cl₁₆", "forms_relaxed_by_dft": 1, "bonded_neighbours_Å": {"Al11": "Cl271 2.10, Si12 2.50, Si23 2.52, Si27 2.54"}, "loewdin_charges_e": {"Al11": 0.39, "mean of all atoms": 0.04}, "moments_muB": {"cell": 1.0, "Si27": 0.13, "Si23": 0.12}, "gap_eV": {"r²SCAN+rVV10": 0.15, "HSE06-D3(BJ)": 0.37}, "band_edges_from_the_vacuum_eV": {"r²SCAN+rVV10": {"highest_filled": -6.19, "lowest_empty": -6.04}, "HSE06-D3(BJ)": {"highest_filled": -6.48, "lowest_empty": -6.11}}, "dipole_e_Å": -1.39, "positions_Å": "Al11 8.43 7.69 24.82; Si12 10.92 7.70 24.60; Si23 7.76 5.80 23.29; Si27 7.76 9.59 23.28; Cl271 7.61 7.71 26.76"}, {"state": "Al in the second atomic layer", "formula": "AlSi₂₂₃H₃₂Cl₁₆", "forms_relaxed_by_dft": 1, "bonded_neighbours_Å": {"Al23": "Si38 2.42, Si39 2.45, Si11 2.47, Si7 2.49"}, "loewdin_charges_e": {"Al23": 0.04, "mean of all atoms": 0.04}, "moments_muB": {"cell": 1.0, "Si7": 0.12}, "gap_eV": {"r²SCAN+rVV10": 0.11, "HSE06-D3(BJ)": 0.29}, "band_edges_from_the_vacuum_eV": {"r²SCAN+rVV10": {"highest_filled": -6.07, "lowest_empty": -5.96}, "HSE06-D3(BJ)": {"highest_filled": -6.34, "lowest_empty": -6.05}}, "dipole_e_Å": -1.23, "positions_Å": "Si7 8.49 3.79 24.65; Si11 8.48 7.75 24.67; Al23 7.72 5.78 23.38; Si38 5.71 5.77 22.03; Si39 9.60 5.76 21.82"}, {"state": "Al in the third atomic layer (between the dimer rows)", "formula": "AlSi₂₂₃H₃₂Cl₁₆", "forms_relaxed_by_dft": 1, "bonded_neighbours_Å": {"Al38": "Si22 2.42, Si23 2.42, Si58 2.47, Si54 2.48"}, "loewdin_charges_e": {"Al38": 0.07, "mean of all atoms": 0.04}, "moments_muB": {"cell": 0.99}, "gap_eV": {"r²SCAN+rVV10": 0.08, "HSE06-D3(BJ)": 0.21}, "band_edges_from_the_vacuum_eV": {"HSE06-D3(BJ)": {"highest_filled": -6.44, "lowest_empty": -6.24}}, "dipole_e_Å": -1.37, "positions_Å": "Si22 3.69 5.77 23.37; Si23 7.84 5.76 23.37; Al38 5.76 5.77 22.12; Si54 5.77 3.81 20.60; Si58 5.76 7.71 20.60"}, {"state": "Al in the third atomic layer (under a dimer row)", "formula": "AlSi₂₂₃H₃₂Cl₁₆", "forms_relaxed_by_dft": 1, "bonded_neighbours_Å": {"Al39": "Si24 2.43, Si23 2.43, Si55 2.43, Si59 2.44"}, "loewdin_charges_e": {"Al39": 0.05, "mean of all atoms": 0.04}, "moments_muB": {"cell": 0.99}, "gap_eV": {"r²SCAN+rVV10": 0.08, "HSE06-D3(BJ)": 0.23}, "band_edges_from_the_vacuum_eV": {"HSE06-D3(BJ)": {"highest_filled": -6.48, "lowest_empty": -6.25}}, "dipole_e_Å": -1.44, "positions_Å": "Si23 7.71 5.77 23.38; Si24 11.51 5.77 23.38; Al39 9.61 5.77 21.87; Si55 9.61 3.81 20.42; Si59 9.61 7.73 20.42"}, {"state": "Al in the fourth atomic layer (between the dimer rows)", "formula": "AlSi₂₂₃H₃₂Cl₁₆", "forms_relaxed_by_dft": 1, "bonded_neighbours_Å": {"Al58": "Si75 2.43, Si74 2.43, Si38 2.45, Si42 2.45"}, "loewdin_charges_e": {"Al58": 0.06, "mean of all atoms": 0.04}, "moments_muB": {"cell": 0.77}, "gap_eV": {"r²SCAN+rVV10": 0.03, "HSE06-D3(BJ)": 0.13}, "band_edges_from_the_vacuum_eV": {"HSE06-D3(BJ)": {"highest_filled": -6.37, "lowest_empty": -6.24}}, "dipole_e_Å": -1.34, "positions_Å": "Si38 5.77 5.71 22.12; Si42 5.76 9.66 22.11; Al58 5.76 7.69 20.67; Si74 3.85 7.69 19.17; Si75 7.68 7.69 19.17"}, {"state": "Al in the fourth atomic layer (under a dimer row)", "formula": "AlSi₂₂₃H₃₂Cl₁₆", "forms_relaxed_by_dft": 1, "bonded_neighbours_Å": {"Al59": "Si76 2.40, Si75 2.40, Si39 2.42, Si43 2.42"}, "loewdin_charges_e": {"Al59": 0.05, "mean of all atoms": 0.04}, "moments_muB": {"cell": 0.94}, "gap_eV": {"r²SCAN+rVV10": 0.05, "HSE06-D3(BJ)": 0.18}, "band_edges_from_the_vacuum_eV": {"HSE06-D3(BJ)": {"highest_filled": -6.39, "lowest_empty": -6.2}}, "dipole_e_Å": -1.35, "positions_Å": "Si39 9.61 5.69 21.84; Si43 9.61 9.68 21.84; Al59 9.61 7.69 20.47; Si75 7.58 7.69 19.18; Si76 11.64 7.69 19.18"}, {"state": "Al in the sixth atomic layer", "formula": "AlSi₂₂₃H₃₂Cl₁₆", "forms_relaxed_by_dft": 1, "bonded_neighbours_Å": {"Al87": "Si71 2.41, Si103 2.42, Si102 2.43, Si75 2.43"}, "loewdin_charges_e": {"Al87": 0.05, "mean of all atoms": 0.04}, "moments_muB": {"cell": 0.94}, "gap_eV": {"r²SCAN+rVV10": 0.05, "HSE06-D3(BJ)": 0.17}, "band_edges_from_the_vacuum_eV": {"HSE06-D3(BJ)": {"highest_filled": -6.35, "lowest_empty": -6.17}}, "dipole_e_Å": -1.26, "positions_Å": "Si71 7.61 3.78 19.24; Si75 7.61 7.75 19.23; Al87 7.66 5.75 17.84; Si102 5.69 5.77 16.42; Si103 9.65 5.77 16.48"}, {"state": "Al in the ninth atomic layer", "formula": "AlSi₂₂₃H₃₂Cl₁₆", "forms_relaxed_by_dft": 1, "bonded_neighbours_Å": {"Al139": "Si122 2.41, Si123 2.41, Si151 2.42, Si155 2.42"}, "loewdin_charges_e": {"Al139": 0.04, "mean of all atoms": 0.04}, "gap_eV": {"r²SCAN+rVV10": 0.02, "HSE06-D3(BJ)": 0.13}, "band_edges_from_the_vacuum_eV": {"HSE06-D3(BJ)": {"highest_filled": -6.3, "lowest_empty": -6.17}}, "dipole_e_Å": -1.12, "positions_Å": "Si122 5.71 7.69 15.13; Si123 9.66 7.68 15.19; Al139 7.70 7.69 13.78; Si151 7.69 5.72 12.37; Si155 7.69 9.66 12.37"}, {"state": "Al in the top atomic layer, without that site's Cl", "formula": "AlSi₂₂₃H₃₂Cl₁₅", "forms_relaxed_by_dft": 1, "bonded_neighbours_Å": {"Al11": "Si27 2.40, Si23 2.40, Si12 2.47"}, "loewdin_charges_e": {"Al11": 0.34, "mean of all atoms": 0.04}, "gap_eV": {"r²SCAN+rVV10": 1.27, "HSE06-D3(BJ)": 1.7}, "band_edges_from_the_vacuum_eV": {"r²SCAN+rVV10": {"highest_filled": -5.98, "lowest_empty": -4.71}, "HSE06-D3(BJ)": {"highest_filled": -6.29, "lowest_empty": -4.59}}, "dipole_e_Å": -1.08, "positions_Å": "Al11 8.53 7.69 24.33; Si12 10.99 7.69 24.58; Si23 7.72 5.68 23.30; Si27 7.72 9.69 23.30"}, {"state": "Cl₂ in the gas", "formula": "Cl₂", "bonded_neighbours_Å": {"Cl1": "Cl2 1.99"}, "loewdin_charges_e": {"Cl1": 0.05, "mean of all atoms": 0.05}, "homo_lumo_gap_eV": {"r²SCAN+rVV10": 3.47, "HSE06-D3(BJ)": 4.75}}]}, "run_times": ["a run of our DFT code that needed more memory, 8 runs (272 atoms): 328 to 1,090 s each on 16 vCPUs (AMD EPYC, Intel Xeon).", "r²SCAN+rVV10 relaxation in our DFT code, with the learned potential PET-MAD choosing the steps, 8 runs (272 atoms): 250 to 987 s each on 32 vCPUs (AMD EPYC, Intel Xeon).", "r²SCAN+rVV10 single point in our DFT code, with a search for lower electronic states, 9 runs (271 to 272 atoms): 257 to 679 s each on 16 vCPUs (AMD EPYC).", "r²SCAN+rVV10 relaxation in our DFT code, with the learned potential PET-MAD choosing the steps (271 atoms): 103 s on 16 vCPUs (AMD EPYC).", "r²SCAN+rVV10 relaxation of a molecule in our DFT code, with the learned potential PET-MAD choosing the steps (2 atoms): 25 s on 8 vCPUs (AMD EPYC).", "r²SCAN+rVV10 single point of a molecule in our DFT code, with a search for lower electronic states (2 atoms): 19 s on 8 vCPUs (AMD EPYC).", "rev-vdW-DF2 single point in our DFT code, with a search for lower electronic states, 9 runs (271 to 272 atoms): 147 to 612 s each on 16 vCPUs (AMD EPYC).", "RPBE single point in our DFT code, with a search for lower electronic states, 9 runs (271 to 272 atoms): 119 to 677 s each on 16 vCPUs (AMD EPYC, Intel Xeon).", "HSE06-D3(BJ) single point in our DFT code, with a search for lower electronic states, 9 runs (271 to 272 atoms): 34 to 42 s each on one H200.", "ωB97M-V single point in our DFT code, with a search for lower electronic states (271 atoms): 142 s on one H200.", "rev-vdW-DF2 single point of a molecule in our DFT code, with a search for lower electronic states (2 atoms): 15 s on 8 vCPUs (Intel Xeon).", "RPBE single point of a molecule in our DFT code, with a search for lower electronic states (2 atoms): 8 s on 8 vCPUs (Intel Xeon).", "HSE06-D3(BJ) single point of a molecule in our DFT code, with a search for lower electronic states (2 atoms): 13 s on 8 vCPUs (Intel Xeon).", "ωB97M-V single point of a molecule in our DFT code, with a search for lower electronic states (2 atoms): 32 s on 8 vCPUs (Intel Xeon)."]}